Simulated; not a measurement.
{"formula": "La2Co2Ge", "space_group": "C2/c", "property": "band gap", "method": {"name": "HSE06, without phonons or spin–orbit coupling", "program": "dft", "known_error": "In our tests HSE06 closed several narrow gaps, of up to 0.3 eV, and an optical one of 0.75 eV. A zero can also be false where the real crystal has a lower symmetry."}, "notes": ["The remaining notes are on the crystal's structure and ground state.", "r²SCAN puts the magnetic metals Cr, Fe and Co too low in energy beside many of their compounds, so one that has been made can seem unstable, most of all where that element is among its competing phases.", "r²SCAN can give a metal moments that are too large, or that the real one lacks, and can choose the wrong order."], "structure": {"cell": {"a": 9.377, "b": 5.709, "c": 7.897, "beta": 103.97}, "sites": [["La", "8f", 0.1461, 0.1438, 0.147], ["Co", "8f", 0.1473, 0.3618, 0.4992], ["Ge", "4e", 0, 0.6288, 0.25]], "relaxed_in": "r²SCAN", "starting_structure": "a calculated one from the Alexandria database"}, "values": {"band_gap_eV": 0.0}, "ground_state": {"method": "r²SCAN", "program": "dft", "energy_above_hull_meV_per_atom": 198, "band_gap_eV": 0.0, "magnetic_order": "antiferromagnetic"}, "run_times": {"this_property": ["HSE06 single point with band energies (10 atoms, 75 k-points, bands at 14 k-points, spin-polarised): 2.7 min on 16 vCPUs (AMD EPYC).", "HSE06 single point (10 atoms, 75 k-points, spin-polarised): 72 s on 16 vCPUs (AMD EPYC).", "Together these used 62 vCPU-minutes."]}}